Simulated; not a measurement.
{"step": "Hf(N(CH3)2)2* → Hf(CH3NCH2)(N(CH3)2)* + H*", "face": "HfN(100)", "about": "Part of a network of reactions for the thermal atomic layer deposition of HfN on itself. The slab was cut from the crystal at rev-vdW-DF2's lattice (a = 4.529 Å), and is 6.9 Å thick, with its lowest 50% of atoms held and Hf and N outermost. In rev-vdW-DF2 it had the lowest surface energy of 6 endings with the film's own formula, of 6 low-index faces that aren't polar, each in its smallest cell. In rev-vdW-DF2's tests of this slab with Cl, CO and an adatom, a finer k-mesh than the energies' moved an energy of adsorption by up to 0.02 eV (1.1%), a wider cell (where the site was the same) by 0.01 eV (0.6%), and more held layers by 0.07 eV (3.0%), where the percentages are of those energies' mean size. Its low work function can bring the program's warning of density in the vacuum, but 7.5 Å more vacuum moved the energies of NH₃, NH₂ and Br by at most 0.001 eV (0.1% of their binding). Vibrations are taken on a rigid slab, so by the reduced mass the stretch of a bond to one of its N, other than H's, can be a quarter or more too low.", "method": "Plane-wave PAW DFT in our DFT code. rev-vdW-DF2 made the structures and vibrations, from starts that learned potentials proposed, and r²SCAN+rVV10, optB88-vdW and RPBE are single points on those structures. optB88-vdW is close kin to rev-vdW-DF2, so their agreement shows little, and RPBE has no dispersion, so it binds large fragments too weakly. A star marks what is adsorbed. Each fragment is alone in its cell on a clean face, where a film that grows is crowded and rough. Energies are electronic, with no zero-point energy unless they say so. The slab is Hf40N40, with its lowest 40 atoms held, in a cell of 1.03 nm² by 25 Å, with a dipole correction. Its k-mesh is 2×2 shifted for structures and 3×3 for energies, which are extrapolated from a Gaussian smearing of 0.2 eV. Each energy had a search for lower electronic states. rev-vdW-DF2's also tested for a magnet, and the other methods have spin only where it found one. Wavenumbers are with the slab held still, so by the reduced mass the stretch of a bond to one of its atoms is too low, by up to about half where that atom is much the lighter. Reactants and products are each at their lowest found, and apart, from runs that aren't among those timed here. Atoms count as bonded within 1.22 times the sum of their covalent radii plus 0.1 Å, and hollows of different stacking aren't told apart.", "search": "The learned potential PET-MAD began 18 scans and 40 guesses with the bonds half made, and refined the lowest, which it also tried at 24 other places. Another learned potential climbed from 32 copies of the lowest tops. DFT tried 1 of the lowest paths, and a lower one may exist. Moves between sites and conformers are taken to be faster than the step. One calculator jumped between all these structures, which is the likely cause of any warning on its trajectory's energy.", "known_errors": ["Against 15 barriers of small molecules on Ru, Rh, Ir and NiAl, derived from measurements (three are those of functionals that match molecular beams, one of them RPBE), the mean absolute error was 0.41 eV (46% of the mean size) in rev-vdW-DF2, 0.50 (55%) in r²SCAN+rVV10, 0.35 (39%) in optB88-vdW and 0.16 (18%) in RPBE. On average rev-vdW-DF2 put the 7 from the gas 0.56 eV (77%) too low, the 5 splittings on the surface 0.29 eV (31%) too low and the 3 recombinations 0.28 eV (22%) too high. In rev-vdW-DF2, 29 differences between them of over 0.2 eV (0.87 on average) were 58% off, and 86% had the right sign. So rev-vdW-DF2 missed our pass mark (0.2 eV and 25%, with differences under 50% off and 85% right in sign). RPBE met it. Trends between faces are barely tested. No measured case had a halogen, a precursor or a large ligand, or was on Mo or a silicide.", "In all 26 whole reactions that were checked against tabulated enthalpies (of metal halides, carbonyls and RuO₄), all four methods put the way from the gaseous precursor to the film too far uphill, by a mean 1.6 to 1.9 eV a molecule (47% to 57% of the mean size). Their spread doesn't show this error, and how it's shared among the steps is unknown.", "A random 162 steps were searched again on PET-MAD alone, about three times as hard and from another seed. In rev-vdW-DF2 its top was over 0.1 eV lower (about 14% of a typical barrier) in 24, and that much higher in 11. Only 10 of the lower ones were converged saddles that lead to the products, and those were at most 0.5 eV lower.", "As a test of the program alone, VASP made r²SCAN+rVV10 single points on the same structures for 1099 steps of smaller fragments without spin. Its barriers differed from our DFT code's by a mean 0.004 eV (0.6% of their mean size), and by at most 0.03."], "outcome": "The top is a saddle that was converged on DFT's forces, with a negative curvature along its mode. DFT relaxations from its two sides gave the structures before and after it. Those could stop at 0.05 eV/Å, so either may be a shelf and no true minimum.", "top_above_the_reactants_eV": {"rev-vdW-DF2": 0.58, "r²SCAN+rVV10": 0.57, "optB88-vdW": 0.64, "RPBE": 0.58, "range": "0.07 eV, 12% of their mean size (0.07 eV without RPBE)"}, "reaction_energy_eV": {"rev-vdW-DF2": 0.07, "r²SCAN+rVV10": -0.16, "optB88-vdW": -0.02, "RPBE": -0.31, "range": "0.38 eV, 271% of their mean size (0.23 eV without RPBE)", "signs": "differ"}, "rates": {"about": "By transition-state theory, at kT/h over the highest in free energy of the top and the two sides, with no tunnelling, diffusion or count of equivalent paths. Where two fragments meet, a constant is per site, and is to be multiplied by both coverages. The adsorbate's atoms vibrate harmonically on a rigid slab, with imaginary modes and those under 50 cm⁻¹ raised to that, which understates the entropy of what is loosely bound.", "°C": [200, 300, 400], "forward": {"rev-vdW-DF2_zero_point_change_to_the_top_eV": -0.16, "rev-vdW-DF2_prefactor_over_the_top_at_300_°C_per_s": "3.6e+12", "log10_rate_constant_per_s": {"rev-vdW-DF2": [8.0, 8.8, 9.4], "r²SCAN+rVV10": [8.0, 8.9, 9.5], "optB88-vdW": [7.4, 8.3, 9.0], "RPBE": [8.0, 8.8, 9.4], "range": [0.6, 0.6, 0.5], "range_without_RPBE": [0.6, 0.6, 0.5]}}, "backward": {"rev-vdW-DF2_zero_point_change_to_the_top_eV": 0.04, "rev-vdW-DF2_prefactor_over_the_top_at_300_°C_per_s": "2.2e+12", "log10_rate_constant_per_s": {"rev-vdW-DF2": [6.5, 7.5, 8.2], "r²SCAN+rVV10": [4.1, 5.5, 6.5], "optB88-vdW": [5.0, 6.2, 7.1], "RPBE": [2.5, 4.2, 5.4], "range": [4.0, 3.3, 2.8], "range_without_RPBE": [2.4, 2.0, 1.7]}}}, "in_rev-vdW-DF2": {"apart": {"Hf(N(CH3)2)2*": "Hf to 4 Hf and 1 N; N to 1 Hf (×2)", "Hf(CH3NCH2)(N(CH3)2)*": "Hf to 4 Hf and 1 N; C to 1 Hf; N to 1 Hf", "H*": "H to 1 Hf"}, "along_the_path": {"before": {"eV_against_the_top_on_the_structures_mesh": -0.57, "parting_C2–H3_Å": 1.1, "bonded": "Hf to 4 Hf and 1 N; N to 1 Hf (×2)"}, "top": {"eV_against_the_top_on_the_structures_mesh": 0.0, "parting_C2–H3_Å": 1.51, "bonded": "Hf to 4 Hf and 1 N; N to 1 Hf (×2)"}, "after": {"eV_against_the_top_on_the_structures_mesh": -1.02, "parting_C2–H3_Å": 2.71, "bonded": "Hf to 4 Hf and 1 N; H to 1 Hf; N to 1 Hf (×2)"}}, "at_the_top": {"bonds_to_the_slab_Å": {"Hf1–N(s)": [2.08], "Hf1–Hf(s)": [3.04, 3.09, 3.14, 3.26], "N6–Hf(s)": [2.29], "N15–Hf(s)": [2.4]}, "own_bonds_Å": {"Hf1–C2": 2.38, "Hf1–H3": 1.91, "Hf1–N6": 2.23, "C2–N6": 1.43, "N6–C7": 1.46, "Hf1–N15": 2.21, "C11–N15": 1.47, "N15–C16": 1.47}, "bader_charge_e": -0.43, "bader_charges_e": {"Hf1": 1.42, "C2": 0.13, "N6": -1.24, "C7": 0.33, "C11": 0.31, "N15": -1.23, "C16": 0.29}, "work_function_eV": {"clean": 2.87, "with_it": 2.6}, "d_band_centre_of_the_bonded_atoms_when_clean_eV": 1.44, "largest_move_of_a_slab_atom_Å": 0.15, "wavenumbers_cm-1": "1114i 73 79 88 99 112 145 155 166 185 217 235 237 253 257 274 354 366 367 476 486 627 888 908 917 1026 1035 1063 1077 1100 1105 1113 1156 1170 1202 1366 1379 1391 1410 1419 1422 1425 1437 1440 1449 1660 2776 2798 2840 2846 2878 2884 2899 2914 2959 2971 2996", "structure_Å": "Hf1 0.00 0.00 2.05; C2 2.20 0.03 2.98; H3 1.52 1.14 2.23; H4 3.17 0.50 2.75; H5 2.04 -0.02 4.08; N6 1.87 -1.18 2.29; C7 2.10 -2.42 3.02; H8 1.53 -3.24 2.55; H9 3.18 -2.68 3.04; H10 1.77 -2.34 4.07; C11 -3.15 -0.02 2.92; H12 -3.10 -1.05 2.55; H13 -4.14 0.42 2.65; H14 -3.11 -0.04 4.03; N15 -2.04 0.77 2.36; C16 -2.07 2.11 2.97; H17 -2.06 2.06 4.08; H18 -3.00 2.66 2.69; H19 -1.21 2.71 2.63; Hf(s) 1.03 1.94 -0.04; Hf(s) 2.06 -1.19 0.00; Hf(s) -2.10 0.89 -0.04; Hf(s) -1.05 -2.25 -0.06; N(s) -0.02 -0.14 -0.03"}}, "run_times": ["a search for a fragment's poses with the learned potential PET-MAD (99 atoms): 941 s on 16 vCPUs (AMD EPYC).", "a search for a step's saddles with the learned potential PET-MAD (99 atoms): 727 s on 16 vCPUs (AMD EPYC).", "rev-vdW-DF2 search for a saddle and its ends in our DFT code, with the learned potential PET-MAD choosing the steps (99 atoms): 723 s on 16 vCPUs (AMD EPYC).", "rev-vdW-DF2 relaxation of a slab in our DFT code (80 atoms): 41 s on 16 vCPUs (AMD EPYC).", "rev-vdW-DF2 single point on a slab in our DFT code, with a search for lower electronic states, 3 runs (80 to 99 atoms): 50 to 641 s each on 16 vCPUs (AMD EPYC, Intel Xeon).", "r²SCAN+rVV10 single point on a slab in our DFT code, with a search for lower electronic states, 2 runs (80 to 99 atoms): 168 to 185 s each on 16 vCPUs (AMD EPYC).", "optB88-vdW single point on a slab in our DFT code, with a search for lower electronic states, 2 runs (80 to 99 atoms): 68 to 106 s each on 16 vCPUs (AMD EPYC).", "RPBE single point on a slab in our DFT code, with a search for lower electronic states, 2 runs (80 to 99 atoms): 60 to 203 s each on 16 vCPUs (AMD EPYC, Intel Xeon).", "searches for saddles and their ends with a learned potential, and not DFT (99 atoms): 20 s on one shared H100.", "rev-vdW-DF2 force constants of an adsorbate by finite differences in our DFT code, 4 runs (99 atoms): 894 to 1,624 s each on 16 vCPUs (Intel Xeon)."]}